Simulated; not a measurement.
{"formula": "Ti6Fe5", "space_group": "Immm", "property": "Mössbauer parameters", "of": {"nucleus": "57Fe"}, "method": {"name": "r²SCAN", "program": "dft", "known_error": "In our tests its isomer shifts missed 37 measured ones by 0.07 mm/s on average, and its splittings were typically a quarter off, but far more in FeSi, FeP and FeSe and where d orbitals are nearly degenerate."}, "notes": ["The parameters are for atoms at rest. Velocities are for the γ ray of 14.41 keV. The splitting has the sign of eQVzz, for the excited level's tabulated quadrupole moment Q of +160 mb (Stone, IAEA, INDC(NDS)-0833, 2021). A site's number counts its element's sites in the structure's order.", "The isomer shift is against α-iron, at room temperature, from the density at the nucleus by a straight line that is fitted to the measured shifts of 37 sites.", "Where the asymmetry is near 1, the signs and Vzz's axis say little.", "The remaining notes are on the crystal's structure and ground state.", "r²SCAN puts the magnetic metals Cr, Fe and Co too low in energy beside many of their compounds, so one that has been made can seem unstable, most of all where that element is among its competing phases."], "caution": "Some of these results are doubtful; see the notes after them.", "structure": {"cell": {"a": 4.135, "b": 5.801, "c": 12.41}, "sites": [["Ti", "4g", 0, 0.2574, 0], ["Ti", "8l", 0, 0.2446, 0.3364], ["Fe", "2b", 0, 0.5, 0.5], ["Fe", "4i", 0, 0, 0.1648], ["Fe", "4j", 0.5, 0, 0.3275]], "relaxed_in": "r²SCAN", "starting_structure": "a calculated one from the Alexandria database"}, "values": {"sites": {"Fe1": {"isomer_shift_mm_per_s": -0.44, "quadrupole_splitting_mm_per_s": 0.06, "Vzz_1e21_V_per_m2": 0.35, "asymmetry": 0.75, "Vzz_axis": "along c"}, "Fe2": {"isomer_shift_mm_per_s": -0.26, "quadrupole_splitting_mm_per_s": 0.04, "Vzz_1e21_V_per_m2": 0.25, "asymmetry": 0.62, "Vzz_axis": "along a"}, "Fe3": {"isomer_shift_mm_per_s": -0.45, "quadrupole_splitting_mm_per_s": 0.27, "Vzz_1e21_V_per_m2": 1.48, "asymmetry": 0.85, "Vzz_axis": "along b"}}, "mean_isomer_shift_mm_per_s": -0.37}, "ground_state": {"method": "r²SCAN", "program": "dft", "energy_above_hull_meV_per_atom": 109, "magnetic_order": "none"}, "notes_on_the_results": {"notes": ["At Fe1, a coarser mesh of k-points changes the quadrupole splitting by 0.01 mm/s.", "At Fe2, a coarser mesh of k-points changes the quadrupole splitting by 0.01 mm/s.", "At Fe3, a coarser mesh of k-points changes the quadrupole splitting by 0.01 mm/s.", "By Löwdin's projections, Fe1's d orbitals hold 7.04 electrons, and dxy + dx²−y² − (dxz + dyz)/2 − dz² is +0.04, with z along the axis of Vzz; Fe2's d orbitals hold 7.00 electrons, and dxy + dx²−y² − (dxz + dyz)/2 − dz² is 0.00, with z along the axis of Vzz; Fe3's d orbitals hold 7.02 electrons, and dxy + dx²−y² − (dxz + dyz)/2 − dz² is +0.06, with z along the axis of Vzz. These counts move charge from anions to cations, so they compare only between sites with like neighbours, and to about 0.03 electron. A positive imbalance makes Vzz more positive, but uneven p orbitals, which aren't counted, often outweigh it."]}, "run_times": {"this_property": ["r²SCAN single point with electric field gradients (11 atoms, 1,280 k-points): 15 s on 16 vCPUs (AMD EPYC).", "r²SCAN single point with electric field gradients (11 atoms, 576 k-points): 58 s on 4 vCPUs (Intel Xeon).", "r²SCAN single point (11 atoms, 576 k-points): 85 s on 4 vCPUs (Intel Xeon).", "Together these used 14 vCPU-minutes."]}}